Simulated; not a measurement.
{"formula": "Ca2Mn2O7", "space_group": "P-1", "property": "band gap", "method": {"name": "HSE06, without phonons or spin–orbit coupling", "program": "dft", "known_error": "In our tests on 44 magnetic insulators of 3d metals, HSE06 missed the measured gap, mostly an edge of absorption, by 0.7 eV on average, and was usually too wide."}, "notes": ["Excitations within a partly filled d shell can absorb light far below this gap.", "Coordinates of k are in the reciprocal axes of the conventional cell.", "The remaining notes are on the crystal's structure and ground state.", "r²SCAN+U can choose the wrong magnetic order, or give one to a crystal that really has none."], "caution": "The crystal's structure or ground state is in some doubt; see the notes after the results.", "structure": {"cell": {"a": 6.619, "b": 6.881, "c": 6.911, "alpha": 87.23, "beta": 63.37, "gamma": 84.01}, "sites": [["Ca", "2i", 0.2286, 0.4329, 0.23], ["Ca", "2i", 0.2464, 0.8479, 0.8325], ["Mn", "2i", 0.2284, 0.9355, 0.3568], ["Mn", "2i", 0.3034, 0.3406, 0.7352], ["O", "2i", 0.0384, 0.9121, 0.6318], ["O", "2i", 0.1463, 0.1951, 0.9372], ["O", "2i", 0.1619, 0.4459, 0.6029], ["O", "2i", 0.2447, 0.7753, 0.179], ["O", "2i", 0.3743, 0.5157, 0.8533], ["O", "2i", 0.3833, 0.1227, 0.2482], ["O", "2i", 0.4536, 0.7985, 0.4336]], "relaxed_in": "r²SCAN+U (U = 1.7 eV on Mn)", "starting_structure": "a guess, made by putting other elements into another crystal's structure, and relaxing or resizing it with learned potentials"}, "values": {"band_gap_eV": 3.09, "gap_type": "indirect, but nearly direct", "valence_top_at": "zone-boundary point k = (0.5, 0.5, 0.5)", "conduction_bottom_at": "zone-boundary point k = (0, 0.5, 0)", "least_direct_gap_eV": 3.11, "least_direct_gap_at": "zone-boundary point k = (0, 0.5, 0)", "sizes_of_the_largest_moments_within_atomic_spheres_μB": {"Mn": 1.65}}, "ground_state": {"method": "r²SCAN+U", "program": "dft", "energy_above_hull_meV_per_atom": 104, "band_gap_eV": 1.69, "magnetic_order": "antiferromagnetic", "kind_of_order_is_decided_in_this_method": false}, "notes_on_the_results": {"notes": ["The remaining notes are on the crystal's structure and ground state.", "The magnetic order is undecided, since the lowest states are too close to rank with confidence.", "The gap depends on the order: in r²SCAN+U and on the same k-points, another state, with a net moment of 4.0 μB per formula unit, has a gap that is 0.38 eV narrower."]}, "run_times": {"this_property": ["HSE06 single point with band energies (22 atoms, 36 k-points, bands at 7 k-points, spin-polarised): 1.7 min on 16 vCPUs (AMD EPYC)."]}}